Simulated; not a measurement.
{"series": "The ions of HfCpₙF, in the gas", "what_changes": "the number of Cp ligands, n", "about": "These values are gathered from the members' own records, and the series may have further members that aren't given here. A pair of members is compared in the methods that have both. The methods disagree on it if two put it in opposite orders, each by more than any stated margin, and it's otherwise too close to tell if one is within that margin. Signs are counted likewise. A percentage is null where the mean size is within the margin. Agreement between methods doesn't show that they're right.", "quantities": [{"quantity": "the vertical ionisation energy, in eV", "methods_and_checks": ["Single points in PySCF, in a triple-zeta basis with diffuse functions (quadruple zeta for CCSD(T)), on ωB97X-D3(BJ) structures, with a shared spin–orbit shift and, unless the value is vertical, zero-point energy. A member may never have been made. The check that follows covers only the members that are marked as within it. On 24 measured vertical ionisation energies of transition metals' compounds (d⁰ and d¹⁰ halides and oxides, metallocenes and two carbonyls), ωB97M-V is off by a mean of 0.22 eV (2.3%), which passes the limit of 5% that was set beforehand, as do its trends."], "members": [{"member": "HfF", "note": "In ωB97M-V, HfF⁺ at the neutral's structure is a mixture of spins (⟨S²⟩ is 0.43, against 0.00 for a pure singlet), and no energy is corrected for that.", "ωB97M-V": 7.24, "PBE0-D3(BJ)": 7.22, "r²SCAN-D4": 7.11, "B2GP-PLYP-D3(BJ)": 7.23, "CCSD(T)": 7.3}, {"member": "HfCpF", "note": "The lowest state of HfCpF⁺ at the neutral's structure differs from the neutral's by more than one electron's orbital, so a spectrum's first strong band may be another's. In ωB97M-V, HfCpF is a mixture of spins (⟨S²⟩ is 0.41, against 0.00 for a pure singlet), and no energy is corrected for that.", "ωB97M-V": 6.94, "PBE0-D3(BJ)": 6.93, "r²SCAN-D4": 6.86, "B2GP-PLYP-D3(BJ)": 6.93, "CCSD(T)": 6.78}, {"member": "HfCp2F", "ωB97M-V": 5.83, "PBE0-D3(BJ)": 5.87, "r²SCAN-D4": 5.97, "B2GP-PLYP-D3(BJ)": 5.81}], "agreement": {"margin": 0.05, "all methods": {"on_each_member's_sign": {"agree": 3, "disagree": 0}, "on_each_pair's_order": {"agree": 3, "disagree": 0}}, "PBE0-D3(BJ) against ωB97M-V": {"on_each_member's_sign": {"agree": 3, "disagree": 0}, "on_each_pair's_order": {"agree": 3, "disagree": 0}, "mean_difference": 0.00333, "mean_absolute_difference_as_percent_of_the_mean_size": 0.3, "mean_absolute_difference_in_changes_between_members_as_percent_of_their_mean_size": 4.3}, "r²SCAN-D4 against ωB97M-V": {"on_each_member's_sign": {"agree": 3, "disagree": 0}, "on_each_pair's_order": {"agree": 3, "disagree": 0}, "mean_difference": -0.0233, "mean_absolute_difference_as_percent_of_the_mean_size": 1.7, "mean_absolute_difference_in_changes_between_members_as_percent_of_their_mean_size": 19.1}, "B2GP-PLYP-D3(BJ) against ωB97M-V": {"on_each_member's_sign": {"agree": 3, "disagree": 0}, "on_each_pair's_order": {"agree": 3, "disagree": 0}, "mean_difference": -0.0133, "mean_absolute_difference_as_percent_of_the_mean_size": 0.2, "mean_absolute_difference_in_changes_between_members_as_percent_of_their_mean_size": 0.7}, "CCSD(T) against ωB97M-V": {"on_each_member's_sign": {"agree": 2, "disagree": 0}, "on_each_pair's_order": {"agree": 1, "disagree": 0}, "mean_difference": -0.05, "mean_absolute_difference_as_percent_of_the_mean_size": 1.6, "mean_absolute_difference_in_changes_between_members_as_percent_of_their_mean_size": 73.3}}}, {"quantity": "the adiabatic ionisation energy, in eV", "methods_and_checks": ["Single points in PySCF, in a triple-zeta basis with diffuse functions (quadruple zeta for CCSD(T)), on ωB97X-D3(BJ) structures, with a shared spin–orbit shift and, unless the value is vertical, zero-point energy. A member may never have been made. Each ion has the lowest form that any start reached. Other isomers weren't searched for, and may lie lower. The check that follows covers only the members that are marked as within it. On 23 measured adiabatic ionisation energies of transition metals' compounds (small oxides, carbonyls, Cp compounds and three monofluorides), ωB97M-V is off by a mean of 0.22 eV (2.9%), which passes the limit of 5% that was set beforehand, as do its trends."], "members": [{"member": "HfF", "note": "In ωB97M-V, HfF⁺ is a mixture of spins (⟨S²⟩ is 0.38, against 0.00 for a pure singlet), and no energy is corrected for that.", "ωB97M-V": 7.15, "PBE0-D3(BJ)": 7.12, "r²SCAN-D4": 7.02, "B2GP-PLYP-D3(BJ)": 7.15, "CCSD(T)": 7.22}, {"member": "HfCpF", "note": "In ωB97M-V, HfCpF is a mixture of spins (⟨S²⟩ is 0.41, against 0.00 for a pure singlet), and no energy is corrected for that.", "ωB97M-V": 6.53, "PBE0-D3(BJ)": 6.4, "r²SCAN-D4": 6.41, "B2GP-PLYP-D3(BJ)": 6.44, "CCSD(T)": 6.53}, {"member": "HfCp2F", "ωB97M-V": 5.78, "PBE0-D3(BJ)": 5.82, "r²SCAN-D4": 5.92, "B2GP-PLYP-D3(BJ)": 5.78}], "agreement": {"margin": 0.05, "all methods": {"on_each_member's_sign": {"agree": 3, "disagree": 0}, "on_each_pair's_order": {"agree": 3, "disagree": 0}}, "PBE0-D3(BJ) against ωB97M-V": {"on_each_member's_sign": {"agree": 3, "disagree": 0}, "on_each_pair's_order": {"agree": 3, "disagree": 0}, "mean_difference": -0.04, "mean_absolute_difference_as_percent_of_the_mean_size": 1.0, "mean_absolute_difference_in_changes_between_members_as_percent_of_their_mean_size": 12.4}, "r²SCAN-D4 against ωB97M-V": {"on_each_member's_sign": {"agree": 3, "disagree": 0}, "on_each_pair's_order": {"agree": 3, "disagree": 0}, "mean_difference": -0.0367, "mean_absolute_difference_as_percent_of_the_mean_size": 2.0, "mean_absolute_difference_in_changes_between_members_as_percent_of_their_mean_size": 19.7}, "B2GP-PLYP-D3(BJ) against ωB97M-V": {"on_each_member's_sign": {"agree": 3, "disagree": 0}, "on_each_pair's_order": {"agree": 3, "disagree": 0}, "mean_difference": -0.03, "mean_absolute_difference_as_percent_of_the_mean_size": 0.5, "mean_absolute_difference_in_changes_between_members_as_percent_of_their_mean_size": 6.6}, "CCSD(T) against ωB97M-V": {"on_each_member's_sign": {"agree": 2, "disagree": 0}, "on_each_pair's_order": {"agree": 1, "disagree": 0}, "mean_difference": 0.035, "mean_absolute_difference_as_percent_of_the_mean_size": 0.5, "mean_absolute_difference_in_changes_between_members_as_percent_of_their_mean_size": 11.3}}}, {"quantity": "the adiabatic electron affinity, in eV", "methods_and_checks": ["Single points in PySCF, in a triple-zeta basis with diffuse functions (quadruple zeta for CCSD(T)), on ωB97X-D3(BJ) structures, with a shared spin–orbit shift and, unless the value is vertical, zero-point energy. A member may never have been made. Each ion has the lowest form that any start reached. Other isomers weren't searched for, and may lie lower. The check that follows covers only the members that are marked as within it. On 36 measured adiabatic electron affinities of transition metals' compounds (mostly oxides and carbonyls, with only two halides), ωB97M-V is off by a mean of 0.20 eV (9.8%), which passes the limit of 12% that was set beforehand, as do its trends."], "members": [{"member": "HfF", "note": "In ωB97M-V the anion lies above the neutral and a free electron, so it's at best metastable. HfF⁻ holds its electron so weakly that more diffuse functions might bind it markedly more.", "ωB97M-V": -0.01, "PBE0-D3(BJ)": 0.22, "r²SCAN-D4": 0.29, "B2GP-PLYP-D3(BJ)": 0.04, "CCSD(T)": 0.11}, {"member": "HfCpF", "note": "In ωB97M-V, HfCpF is a mixture of spins (⟨S²⟩ is 0.41, against 0.00 for a pure singlet), and no energy is corrected for that.", "ωB97M-V": 0.53, "PBE0-D3(BJ)": 0.55, "r²SCAN-D4": 0.53, "B2GP-PLYP-D3(BJ)": 0.62, "CCSD(T)": 0.71}, {"member": "HfCp2F", "ωB97M-V": 0.12, "PBE0-D3(BJ)": 0.15, "r²SCAN-D4": 0.17, "B2GP-PLYP-D3(BJ)": 0.24}], "agreement": {"margin": 0.05, "all methods": {"on_each_member's_sign": {"agree": 2, "disagree": 0, "too_close_to_tell": 1}, "on_each_pair's_order": {"agree": 2, "disagree": 1}}, "PBE0-D3(BJ) against ωB97M-V": {"on_each_member's_sign": {"agree": 2, "disagree": 0, "too_close_to_tell": 1}, "on_each_pair's_order": {"agree": 2, "disagree": 1}, "mean_difference": 0.0933, "mean_absolute_difference_as_percent_of_the_mean_size": 42.4, "mean_absolute_difference_in_changes_between_members_as_percent_of_their_mean_size": 38.9}, "r²SCAN-D4 against ωB97M-V": {"on_each_member's_sign": {"agree": 2, "disagree": 0, "too_close_to_tell": 1}, "on_each_pair's_order": {"agree": 2, "disagree": 1}, "mean_difference": 0.117, "mean_absolute_difference_as_percent_of_the_mean_size": 53.0, "mean_absolute_difference_in_changes_between_members_as_percent_of_their_mean_size": 55.6}, "B2GP-PLYP-D3(BJ) against ωB97M-V": {"on_each_member's_sign": {"agree": 2, "disagree": 0, "too_close_to_tell": 1}, "on_each_pair's_order": {"agree": 3, "disagree": 0}, "mean_difference": 0.0867, "mean_absolute_difference_as_percent_of_the_mean_size": 39.4, "mean_absolute_difference_in_changes_between_members_as_percent_of_their_mean_size": 13.0}, "CCSD(T) against ωB97M-V": {"on_each_member's_sign": {"agree": 1, "disagree": 0, "too_close_to_tell": 1}, "on_each_pair's_order": {"agree": 1, "disagree": 0}, "mean_difference": 0.15, "mean_absolute_difference_as_percent_of_the_mean_size": 55.6, "mean_absolute_difference_in_changes_between_members_as_percent_of_their_mean_size": 11.1}}}, {"quantity": "the peak of the total cross section for ionisation by electrons, in Å²", "methods_and_checks": ["The binary-encounter-Bethe (BEB) model, on PySCF's Hartree–Fock orbitals with its threshold moved to DFT's ionisation energy, or on G₀W₀'s levels from ωB97X-D3(BJ). Both have core potentials beyond Ne. On 1 measured peak cross section of a transition metal's compound, BEB on Hartree–Fock's levels is off by 0.30 Å² (2.0%), but that is too few to judge."], "members": [{"member": "HfF", "BEB on Hartree–Fock's levels": 6.79, "BEB on G₀W₀'s levels": 7.32}, {"member": "HfCpF", "note": "In ωB97M-V, HfCpF is a mixture of spins (⟨S²⟩ is 0.41, against 0.00 for a pure singlet), and no energy is corrected for that.", "BEB on Hartree–Fock's levels": 16.1, "BEB on G₀W₀'s levels": 18.2}, {"member": "HfCp2F", "BEB on Hartree–Fock's levels": 26.3, "BEB on G₀W₀'s levels": 30.1}], "agreement": {"BEB on G₀W₀'s levels against BEB on Hartree–Fock's levels": {"on_each_member's_sign": {"agree": 3, "disagree": 0}, "on_each_pair's_order": {"agree": 3, "disagree": 0}, "mean_difference": 2.14, "mean_absolute_difference_as_percent_of_the_mean_size": 13.1, "mean_absolute_difference_in_changes_between_members_as_percent_of_their_mean_size": 16.8}}}, {"quantity": "the mean static electronic polarisability, in Å³", "methods_and_checks": ["ωB97M-V without its VV10 term, in PySCF, with all electrons in x2c-TZVPPall and diffuse functions. The polarisability is the electronic part alone, from the dipole in small static fields. The check that follows covers only the members that are marked as within it. On 16 measured polarisabilities (of hydrides, halides, three metallocenes and OsO4), ωB97M-V is off by a mean of 0.31 Å³ (3.6%), which passes the limit of 6% that was set beforehand, as do its trends."], "members": [{"member": "HfF", "ωB97M-V": 12.3}, {"member": "HfCpF", "note": "In ωB97M-V, HfCpF is a mixture of spins (⟨S²⟩ is 0.41, against 0.00 for a pure singlet), and no energy is corrected for that.", "ωB97M-V": 16.1}, {"member": "HfCp2F", "ωB97M-V": 20.7}]}]}